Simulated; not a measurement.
{"formula": "V2IrGa", "space_group": "Immm", "property": "magnetic ordering temperature, exchange couplings and magnons", "method": {"name": "r²SCAN linear response, with a classical Monte Carlo", "program": "The DFT code and UppASD 6.0.2"}, "notes": ["The spins are turned slightly, with all the electrons free to relax, and the energy is mapped on E = −Σ J e·e over pairs of unit vectors, so a positive J favours parallel spins.", "The Curie–Weiss temperature is much rougher than an ordering temperature, and can have the wrong sign where couplings compete.", "A coupling's neighbours are the number of such pairs that an atom of its first site has, on average.", "The values leave out spin–orbit coupling.", "The remaining notes are on the crystal's structure and ground state.", "r²SCAN can give a metal moments that are too large, or that the real one lacks, and can choose the wrong order."], "caution": "Some of these results are doubtful; see the notes after them.", "values": {"neel_temperature_K": 565, "mean_field_temperature_K": 971, "curie_weiss_temperature_K": -1080, "model_keeps_the_order": true, "magnon_bandwidth_meV": 592, "mean_spins_with_what_they_induce_μB": {"V": 1.07}, "chief_couplings": [{"pair": "V–V", "distance_Å": 2.56, "neighbours": 4, "spins": "opposed", "J_meV": -65.2}, {"pair": "V–V", "distance_Å": 3.07, "neighbours": 2, "spins": "parallel", "J_meV": -22.6}, {"pair": "V–V", "distance_Å": 4.1, "neighbours": 2, "spins": "parallel", "J_meV": -6.6}, {"pair": "V–V", "distance_Å": 4.26, "neighbours": 1, "spins": "parallel", "J_meV": -4.6}, {"pair": "V–V", "distance_Å": 4.42, "neighbours": 1, "spins": "parallel", "J_meV": 7.2}, {"pair": "V–V", "distance_Å": 5.04, "neighbours": 4, "spins": "opposed", "J_meV": -2.6}, {"pair": "V–V", "distance_Å": 5.04, "neighbours": 8, "spins": "opposed", "J_meV": -1.5}, {"pair": "V–V", "distance_Å": 5.12, "neighbours": 4, "spins": "parallel", "J_meV": 5.5}]}, "structure": {"cell": {"a": 3.071, "b": 4.1, "c": 8.687}, "sites": [["V", "4i", 0, 0, 0.2453], ["Ir", "2b", 0, 0.5, 0.5], ["Ga", "2d", 0.5, 0, 0.5]], "relaxed_in": "r²SCAN", "starting_structure": "a calculated one from the Alexandria database"}, "ground_state": {"method": "r²SCAN", "program": "dft", "energy_above_hull_meV_per_atom": 76, "magnetic_order": "antiferromagnetic"}, "notes_on_the_results": {"notes": ["The state that began with all its spins parallel has lost its moments, and lies 22 meV per spin above this order in r²SCAN, which is far less than parallel spins do in the model. So its spins don't follow the model, and none of these values can be relied on.", "In this calculation it is a metal. The moment on Ir (0.12 μB) counts as induced, and not as a spin. Induced moments are by Hirshfeld's partitioning.", "All of one atom's couplings add up to: V +251 meV. In such a sum each counts as positive where it favours this order. The model fades them out between 12 and 24 Å, and each sum is of the faded ones, though the chief couplings are given whole. In the model, parallel spins lie 266 meV per spin above this order, with the structure held.", "This order isn't quite stable in the model, but cooling it in UppASD finds nothing that is lower by a thousandth of its energy.", "In one direction its order has next to no stiffness, since its layers or chains are hardly coupled or since couplings cancel, and a lone layer or chain of such spins never quite orders. So the Monte Carlo's figure is only an estimate: the temperature at which the order spreads across the finite sample that was simulated, or across one of its layers. Whether and where the real crystal orders would depend on its anisotropy and on quantum fluctuations, which are left out. Couplings that oppose this order cancel 33% of those that favour it. The Monte Carlo's figure is sensitive to errors in that share.", "The magnons are from linear spin-wave theory without anisotropy, and long waves travel at 150 km/s in the fastest direction. The long waves' speed in the slowest direction couldn't be settled. But the long waves depend too much on distant couplings for that to be given as a value. The higher magnons would be broadened by the electrons' spin flips. The model holds these small moments at a fixed size, so its magnons may be far off.", "The response is on a k-mesh of 768 points, with a smearing of 0.1 eV.", "Moments this small change their size as they turn, which the model leaves out, so the temperatures may be wrong by a factor of two or more.", "A metal's distant couplings converge slowly. In our test on 142 metals of up to 16 atoms, by the force theorem, a k-mesh 1.5 times as fine, with the couplings faded out by 36 Å, changed the mean-field temperature by a median 1%. It changed those stiffnesses and magnon speeds that we would give as values by a median 3%, and one in ten by over 14%, and it reversed the order's stability against small turns in 9 of the metals."]}, "run_times": {"this_property": ["r²SCAN single point (8 atoms, 140 k-points, spin-polarised, light settings): 7 s on 4 vCPUs (Intel Xeon).", "r²SCAN single point with exchange couplings (8 atoms, 768 k-points, spin-polarised): 13 min on 8 vCPUs (Intel Xeon).", "UppASD, classical Heisenberg Monte Carlo temperature scan with the model's ground state and spin waves (4 spins and 4,236 couplings per cell, supercells of some thousands of spins): 12 min on 4 vCPUs (AMD EPYC).", "Together these used 2.5 vCPU-hours."]}}